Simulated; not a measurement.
{"formula": "Ti4Fe7Ge6", "space_group": "Im-3m", "property": "plasma frequency and Fermi velocity", "method": {"name": "r²SCAN", "program": "The DFT code and BoltzTraP2 26.3.1", "known_error": "In our tests on 28 metals, its plasma frequencies missed the measured ones by 13% in the median and were mostly too high, most of all in the magnets Fe and FeSn, at 1.7 and 2.6 times the measured."}, "notes": ["BoltzTraP2 interpolated the bands from 574 irreducible k-points. The sums over the Fermi surface are at 300 K, without spin–orbit coupling, averaged over magnetic domains. The plasma frequency is Drude's, unscreened. All electrons are taken to have one mean free path λ, which isn't calculated. Correlations that make electrons heavier are left out.", "These are the figures of the magnetic order that is given, and can change much with that order.", "The remaining notes are on the crystal's structure and ground state.", "r²SCAN puts the magnetic metals Cr, Fe and Co too low in energy beside many of their compounds, so one that has been made can seem unstable, most of all where that element is among its competing phases.", "r²SCAN can give a metal moments that are too large, or that the real one lacks, and can choose the wrong order."], "caution": "The crystal's structure or ground state is in some doubt; see the notes after the results.", "values": {"plasma_frequency_eV": 1.81, "rms_fermi_velocity_1e5_m_per_s": 1.76, "resistivity_times_mean_free_path_1e-16_ohm_m2": 29.1, "spin_polarisation_of_current_percent": 24}, "structure": {"cell": {"a": 7.753}, "sites": [["Ti", "8c", 0.25, 0.25, 0.25], ["Fe", "2a", 0, 0, 0], ["Fe", "12d", 0.25, 0, 0.5], ["Ge", "12e", 0.3072, 0, 0]], "relaxed_in": "r²SCAN", "starting_structure": "a guess, made by putting other elements into another crystal's structure, and relaxing or resizing it with learned potentials"}, "ground_state": {"method": "r²SCAN", "program": "dft", "energy_above_hull_meV_per_atom": 103, "magnetic_order": "ferrimagnetic", "kind_of_order_is_decided_in_this_method": false}, "notes_on_the_results": {"notes": ["The mean plasma frequency is 1.42 eV for the majority spin and 1.12 eV for the minority spin, which add in squares. In these sums the two spins have 0.27 and 0.29 states per eV and atom, with root-mean-square velocities of 1.99 and 1.51 × 10⁵ m/s. With one relaxation time, the current's spin polarisation is 24%, in favour of the majority spin.", "The remaining notes are on the crystal's structure and ground state.", "The magnetic order is undecided, since the lowest states are too close to rank with confidence.", "In its magnetic order, a distortion strains the crystal by up to 0.5% and shifts atoms by up to 0.07 Å, which is averaged out in the structure that is given."]}, "run_times": {"this_property": ["r²SCAN single point with band energies, 8 runs (17 atoms, 8×8×8 k-mesh, spin-polarised): from 67 s (bands at 40 k-points) to 2.2 min (bands at 320 k-points) on 16 vCPUs, summing to 14 min.", "BoltzTraP2, band interpolation and Boltzmann transport, 4 runs (17 atoms): from 7 s (16 bands, 40 irreducible k-points) to 10 s (17 bands, 574 irreducible k-points) on 4 vCPUs (AMD EPYC), summing to 31 s.", "Together these used 3.7 vCPU-hours."]}}